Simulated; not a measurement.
{"formula": "TaCoNiRh", "space_group": "Pmmm", "property": "optical response and colour of a metal", "method": {"name": "r²SCAN", "program": "dft", "known_error": "In our tests on 21 metals, its reflectance near 633 nm missed the measured one by 4 percentage points in the median, but by 19 to 28 in copper, TiN and AuAl₂, and in an earlier test by 38 in VN."}, "notes": ["The spectrum is that of independent particles, without local fields or spin–orbit coupling. The free electrons' damping isn't calculated, but taken as 0.1 eV. The transitions between bands are smeared by 0.1 eV, and their lifetimes, which would smooth peaks and dips, are left out.", "A reflectance is a flat surface's at normal incidence, and the colour is that of its mirror reflection in daylight. They and ε are means over polarisations. The film is free-standing and has that mean ε, and the sunlight is AM1.5G. The sphere is far smaller than the wavelength, and a value for a range is a mean over photon energy.", "These are the figures of the magnetic order that is given, and can change much with that order. The plasma energy and colour can be far off if the moments are false.", "The lowest plasmon is taken as the first energy at which ε₁ rises through zero with an ε₂ under 2, or under 5 if that zero is sharp. The strongest peak of energy loss can lie far higher. Over 8 eV ε₁ often grazes zero, so the plasmon can be many eV wide, and another zero could have counted. Its energy hasn't been tested against measurement.", "The remaining notes are on the crystal's structure and ground state.", "r²SCAN puts the magnetic metals Cr, Fe and Co too low in energy beside many of their compounds, so one that has been made can seem unstable, most of all where that element is among its competing phases.", "r²SCAN can give a metal moments that are too large, or that the real one lacks, and can choose the wrong order."], "structure": {"cell": {"a": 3.662, "b": 3.723, "c": 3.771}, "sites": [["Ta", "1a", 0, 0, 0], ["Co", "1f", 0.5, 0.5, 0], ["Ni", "1g", 0, 0.5, 0.5], ["Rh", "1d", 0.5, 0, 0.5]], "relaxed_in": "r²SCAN", "starting_structure": "a calculated one from the Alexandria database"}, "values": {"unscreened_plasma_energy_of_free_electrons_eV": 3.51, "least_unscreened_plasma_energy_over_polarisations_eV": 3.16, "polarisation_of_plasmon_and_onset": "along c", "lowest_plasmon_eV": 16.39, "interband_onset_eV": null, "reflectance_percent": {"450 nm": 62, "550 nm": 63, "633 nm": 64, "650 nm": 63}, "permittivity_at_633_nm": {"ε1": 20, "ε2": 51}, "interband_ε2": {"0.5 eV": 20, "0.75 eV": 22, "1 eV": 23, "1.25 eV": 28, "1.5 eV": 33, "2 eV": 51, "3 eV": 32, "5 eV": 9.3}, "colour_CIELAB": {"L*": 84, "a*": 0, "b*": 1, "C*": 1}, "sunlight_absorbed_by_an_opaque_piece_percent": 40, "daylight_through_a_10_nm_film_percent": 9, "width_of_hyperbolic_range_eV": 0.0, "absorption_of_a_small_sphere_in_water_um2_per_um3": {"400 to 700 nm": 6.7, "700 to 1350 nm": 2.0}, "mean_interband_ε2_from_800_to_2500_nm": 25}, "ground_state": {"method": "r²SCAN", "program": "dft", "energy_above_hull_meV_per_atom": 12, "magnetic_order": "ferromagnetic"}, "notes_on_the_results": {"notes": ["The free electrons' plasma energy is 3.51 eV (3.2 along a, 3.6 along b and 3.7 along c). The plasmon is given for light polarised along c, where the crystal conducts best. That polarisation's ε₁ first rises through zero at 0.57 eV, but with an ε₂ of 34 that is too damped to count as a plasmon. The lowest zero that is sharp, or has little loss, is the plasmon at 16.39 eV.", "Up to 8 eV, the mean ε₂ of the transitions between bands has a local peak of 51 at 2.0 eV. For light polarised along c, the ε₂ of the transitions between bands is already over 1 at 0.3 eV, the lowest energy that is looked at, so no onset is given. A clear window, in which it stays under 1 just above the plasmon, is looked for only where the plasmon lies under 5 eV.", "The absorption of a small sphere of it in water has no strong, clear peak between 0.5 and 5 eV, but rises to 51 μm² per μm³ by 5 eV. The sphere's plasmon needs ε₁ near −3.5 and a small ε₂.", "From 2.12 eV to 2.89 eV, ε₁ is negative for one polarisation and positive for another, and that is the widest of several such stretches. But to count as hyperbolic it has to be larger in size than ε₂ in both, and no such range is 0.05 eV wide. Within that stretch it comes nearest at 2.44 eV, where ε is 3.2 + 43i along a, −3.5 + 32i along b and 9.0 + 38i along c."]}, "run_times": {"this_property": ["r²SCAN single point with independent-particle optics (4 atoms, 4,056 k-points, 2,028-point k-mesh for the optics, 71 bands, k·p interpolation between the k-points, spin-polarised): 67 s on 16 vCPUs (AMD EPYC)."]}}